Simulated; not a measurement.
{"formula": "CsRuS2", "space_group": "C2/m", "property": "Mössbauer parameters", "of": {"nucleus": "99Ru"}, "method": {"name": "r²SCAN+rVV10", "program": "dft", "known_error": "In our tests its isomer shifts missed 11 measured ones by 0.06 mm/s on average, of a range of 1.9."}, "notes": ["The parameters are for atoms at rest. Velocities are for the γ ray of 89.4 keV. The coupling is eQVzz, for the excited level's tabulated quadrupole moment Q of +231 mb (Stone, IAEA, INDC(NDS)-0833, 2021).", "The hyperfine field rests on the calculated magnetic order, leaves out its orbital and dipolar parts, which can be as large, and isn't given as a value. In our tests on two oxides, with parallel spins, it was 0.9 and 2.9 times the measured one.", "The isomer shift is against Ru metal, from the density at the nucleus by a straight line that is fitted to the measured shifts of 11 sites. Four of those are complex ions, which we calculated in salts of our own choice. We haven't compared this nucleus's calculated couplings with measured ones.", "The gradients are those of the magnetic state, whose order, uneven filling of the orbitals or slight distortion can give a site a gradient or an asymmetry that the structure's symmetry forbids.", "The gradient at Ru depends on how its open d shell is filled, which spin–orbit coupling, left out here, can change. In our tests on four salts of Fe with nearly degenerate d orbitals, the splittings were mostly 1.6 to 3 times too large.", "The remaining notes are on the crystal's structure and ground state.", "r²SCAN+rVV10 can choose the wrong magnetic order, or give one to a crystal that really has none."], "caution": "The crystal's structure or ground state is in some doubt; see the notes after the results.", "values": {"sites": {"Ru": {"isomer_shift_mm_per_s": -0.28, "quadrupole_coupling_mm_per_s": -1.08, "Vzz_1e21_V_per_m2": -13.9, "asymmetry": 0.04, "Vzz_axis": "along b", "contact_hyperfine_field_T": null}}}, "structure": {"cell": {"a": 12.749, "b": 5.409, "c": 7.022, "beta": 115.51}, "sites": [["Cs", "4i", 0.1702, 0, 0.6352], ["Ru", "4g", 0, 0.2501, 0], ["S", "4i", 0.1568, 0, 0.1122], ["S", "4i", 0.4907, 0, 0.7367]], "relaxed_in": "r²SCAN+rVV10", "starting_structure": "a calculated one, made by putting other elements into a structure from the Materials Project or the Crystallography Open Database and relaxing it with the learned potential PET-OMat"}, "ground_state": {"method": "r²SCAN+rVV10", "program": "dft", "energy_above_hull_meV_per_atom": 66, "magnetic_order": "antiferromagnetic"}, "notes_on_the_results": {"notes": ["At Ru the calculation gives a contact hyperfine field of size 16.9 T.", "By Löwdin's projections, Ru's d orbitals hold 7.15 electrons, and dxy + dx²−y² − (dxz + dyz)/2 − dz² is −0.11, with z along the axis of Vzz. These counts move charge from anions to cations, so they compare only between sites with like neighbours, and to about 0.03 electron. A positive imbalance makes Vzz more positive, but uneven p orbitals, which aren't counted, often outweigh it.", "The remaining notes are on the crystal's structure and ground state.", "The crystal's relaxation began in space group C2/c with 8 atoms in the primitive cell, and didn't keep that symmetry.", "Calculated moments can open a gap as narrow as this crystal's in one that is really a metal, as r²SCAN's do in TaSe₂, though a real gap may also be wider.", "The ground state leaves out spin–orbit coupling, which is strong on Ru, and can change or remove the moments, and with them the order and any gap."]}, "run_times": {"this_property": ["r²SCAN+rVV10 single point with electric field gradients (16 atoms, 112 k-points, spin-polarised): 2.0 min on 16 vCPUs (Intel Xeon).", "r²SCAN+rVV10 single point (16 atoms, 112 k-points, spin-polarised): 2.6 min on 16 vCPUs (Intel Xeon).", "Together these used 74 vCPU-minutes."]}}